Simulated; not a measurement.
{"pair": "Ti–Bi", "atomic_numbers": [22, 83], "series": ["Short-range repulsion between Ti and another atom", "Short-range repulsion between Bi and another atom"], "about": "The energy of two neutral atoms as they're pushed together, over that of the separate atoms in the same method. It sets how an ion scatters and slows in plasma etching, sputtering and implantation. Each value is that of the lowest electronic state found with the nuclei at rest. A real collision can be too fast to stay in that state, and can eject electrons, and in a solid the neighbours change the last few eV.", "method": "All-electron calculations in PySCF, spin-unrestricted, with scalar relativity (spin-free X2C), Gaussian nuclei, density fitting and no spin–orbit coupling. The basis is Dyall's uncontracted all-electron triple-zeta one, to which we added even-tempered diffuse functions, and d and f functions in its gaps. It has no counterpoise correction. Of the functionals, r²SCAN is the main one, and only ωB97M-V has a term for dispersion.", "search": "At each distance r²SCAN searched the spins and the numbers of filled σ, π, δ and φ orbitals, in the like double-zeta basis, with real orbitals and the symmetry C2v. It moved one electron at a time, tried the neighbouring distances' configurations and orbitals, and tried opposite spins on the two atoms. The other methods ranked up to twelve of its configurations within 2 eV of its lowest, in that basis. Its own lowest few and each of theirs were then run in the triple-zeta basis, where each method gives its lowest. They all start from r²SCAN's orbitals, so they can miss a state that it puts higher or lacks, as where Hartree–Fock would part the two spins further, or slide into another of the same symmetry. No solution's stability was tested, so one may be a saddle point, and too high. For each free atom, up to eight within 2 eV were run in every method. A d-block atom was also run from every high-spin filling of its s and d orbitals, and of their hybrids. Under about 100 eV, Hartree–Fock then made a like search of its own for the pair, and gives the lower of its two results. MP2 and CCSD(T) weren't run on that search's states.", "correlated_methods": "CCSD(T) is unrestricted MP2 in the triple-zeta basis, plus the difference between CCSD(T) and MP2 in the double-zeta one, without its highest empty orbitals. For the pair it's the lowest over the configurations that are lowest in r²SCAN, ωB97M-V or MP2. A run with an amplitude over 0.6 has broken down, and isn't counted, for the pair or for an atom. CCSD(T) also needs the same Hartree–Fock determinant in both bases. So under 100 eV it isn't given where a jump in the difference between their MP2 correlation energies suggests otherwise, as at about 0.2% of points. MP2 and CCSD(T) correlate the outer 33 of the 105 electrons, and are given only at distances where a gap still lies between those and the rest. In MP2 tests of four heavy pairs that freeze shallow shells, that raised the repulsion by up to 4% at 20 to 110 eV, and by up to 16% at a few eV.", "formulas": "ZBL, Kr–C and Molière aren't calculations of this pair. They're the general screened Coulomb formulas that simulators of sputtering and implantation use, with the last two on Firsov's screening length, as in SDTrimSP's manual (Mutzke et al., report IPP 2019-02).", "numerical_checks": "A sample of 89 pairs was searched again, about twice as widely. Atoms with open d shells are the hardest to search, and there is one such atom in 39 of those pairs, and two in 14. Of the sample's 1845 distances, the second search was over 0.05 eV lower at 5 (at worst by 0.08 eV, for Mg–La at 2.2 Å, or 4% of its energy of 2.11 eV), and the first at 4 (at worst by 0.12 eV, for Br–Zr at 2 Å, or 7.1% of its energy of -1.67 eV). At 24 test geometries of 12 pairs, a much finer grid, exact integrals on the same density, and dropping fewer nearly dependent functions each moved r²SCAN's repulsion by at most 0.004 eV, and at most 0.7%.", "lab_check": "This sort of pair hasn't been checked against measurements, which we have only for pairs of noble gases. Pairs of noble gases missed our check against 26 curves of 14 pairs, which were fitted to the scattering of fast beams between 1954 and 1974, and mostly come from one review (Leonas, Sov. Phys. Usp. 15, 266 (1973)). At the middles of those curves, from 0.4 to 78 eV, r²SCAN's closest approach is off by a mean 5.4% (the mark was 5%, the signed mean is +3.7% and the worst 13%), CCSD(T)'s by 5.4% and the ZBL formula's by 9.7%. In its changes between pairs, of a mean 0.61 Å, r²SCAN is off by 21% (the mark was a third), with the right sign in 219 of the 222 over 0.1 Å.", "doubts": ["CCSD(T) puts the free Ti atom's configuration that is lowest in r²SCAN 0.9 eV over another. So the two methods' curves end in unlike atoms, and r²SCAN's last few eV are less sure, as are the formulas' errors against them.", "All the methods lack spin–orbit coupling, which is strong in Bi. In rough tests of six pairs with W, Pt, Pb or Bi (smeared r²SCAN without spin, in the double-zeta basis), it raised the repulsion by 8 to 48% at 2 to 5 eV, and moved it by up to 5% near 35 eV, and by at most 0.6% over 200 eV. So the last few eV are probably too low, and the free atom's spin needn't be the real one's."], "free_atoms_in_r²SCAN": {"Ti": {"spin": 4, "highest_filled_level_eV": -2.77, "spin_in_other_methods": {"PBE0": 2, "ωB97M-V": 2, "Hartree–Fock": 2, "MP2": 2, "CCSD(T)": 2}}, "Bi": {"spin": 3, "highest_filled_level_eV": -5.56}}, "energies_eV": [{"distance_Å": 0.3, "r²SCAN": 10224.2, "LDA": 10199.6, "PBE0": 10218.4, "ωB97M-V": 10223.8, "Hartree–Fock": 10239.0, "ZBL": 10920.1, "Kr–C": 10010.6, "Molière": 10737.0}, {"distance_Å": 0.35, "r²SCAN": 6843.3, "LDA": 6822.4, "PBE0": 6838.7, "ωB97M-V": 6843.2, "Hartree–Fock": 6857.6, "ZBL": 7299.4, "Kr–C": 6654.3, "Molière": 7479.4}, {"distance_Å": 0.4, "r²SCAN": 4691.2, "LDA": 4674.6, "PBE0": 4687.6, "ωB97M-V": 4691.2, "Hartree–Fock": 4701.0, "ZBL": 5051.0, "Kr–C": 4569.5, "Molière": 5370.0}, {"distance_Å": 0.45, "r²SCAN": 3325.5, "LDA": 3311.3, "PBE0": 3322.6, "ωB97M-V": 3325.8, "Hartree–Fock": 3334.4, "MP2": 3326.7, "CCSD(T)": 3328.4, "ZBL": 3593.1, "Kr–C": 3221.4, "Molière": 3939.0}, {"distance_Å": 0.5, "r²SCAN": 2428.6, "LDA": 2416.1, "PBE0": 2426.4, "ωB97M-V": 2429.4, "Hartree–Fock": 2437.9, "MP2": 2430.3, "CCSD(T)": 2432.0, "ZBL": 2614.1, "Kr–C": 2321.0, "Molière": 2935.2}, {"distance_Å": 0.6, "r²SCAN": 1357.6, "LDA": 1347.3, "PBE0": 1355.9, "ωB97M-V": 1358.4, "Hartree–Fock": 1366.8, "MP2": 1359.1, "CCSD(T)": 1360.9, "ZBL": 1458.1, "Kr–C": 1269.4, "Molière": 1685.2}, {"distance_Å": 0.7, "r²SCAN": 783.9, "LDA": 775.8, "PBE0": 782.6, "ωB97M-V": 784.7, "Hartree–Fock": 791.9, "MP2": 784.8, "CCSD(T)": 786.4, "ZBL": 857.2, "Kr–C": 732.0, "Molière": 997.9}, {"distance_Å": 0.8, "r²SCAN": 476.2, "LDA": 469.5, "PBE0": 475.2, "ωB97M-V": 476.9, "Hartree–Fock": 483.9, "MP2": 476.3, "CCSD(T)": 478.1, "ZBL": 524.0, "Kr–C": 438.7, "Molière": 603.8}, {"distance_Å": 0.9, "r²SCAN": 303.4, "LDA": 298.0, "PBE0": 302.7, "ωB97M-V": 304.1, "Hartree–Fock": 310.6, "MP2": 303.2, "CCSD(T)": 304.9, "ZBL": 330.3, "Kr–C": 270.5, "Molière": 371.3}, {"distance_Å": 1.0, "r²SCAN": 200.2, "LDA": 195.3, "PBE0": 199.5, "ωB97M-V": 200.7, "Hartree–Fock": 207.1, "MP2": 199.7, "CCSD(T)": 201.4, "ZBL": 213.6, "Kr–C": 170.3, "Molière": 231.1}, {"distance_Å": 1.1, "r²SCAN": 134.9, "LDA": 130.4, "PBE0": 134.3, "ωB97M-V": 135.2, "Hartree–Fock": 141.6, "MP2": 134.3, "CCSD(T)": 135.9, "ZBL": 141.3, "Kr–C": 108.9, "Molière": 145.4}, {"distance_Å": 1.2, "r²SCAN": 91.29, "LDA": 87.33, "PBE0": 91.01, "ωB97M-V": 91.96, "Hartree–Fock": 97.67, "MP2": 90.93, "CCSD(T)": 92.39, "ZBL": 95.27, "Kr–C": 70.45, "Molière": 92.19}, {"distance_Å": 1.3, "r²SCAN": 61.14, "LDA": 57.61, "PBE0": 61.01, "ωB97M-V": 61.88, "Hartree–Fock": 67.35, "MP2": 60.83, "CCSD(T)": 62.15, "ZBL": 65.42, "Kr–C": 46.02, "Molière": 58.87}, {"distance_Å": 1.4, "r²SCAN": 40.95, "LDA": 37.81, "PBE0": 40.92, "ωB97M-V": 41.67, "Hartree–Fock": 46.81, "MP2": 40.68, "CCSD(T)": 41.84, "ZBL": 45.67, "Kr–C": 30.28, "Molière": 37.82}, {"distance_Å": 1.5, "r²SCAN": 27.54, "LDA": 24.69, "PBE0": 27.56, "ωB97M-V": 28.22, "Hartree–Fock": 32.75, "MP2": 27.34, "CCSD(T)": 28.31, "ZBL": 32.36, "Kr–C": 20.05, "Molière": 24.42}, {"distance_Å": 1.6, "r²SCAN": 18.09, "LDA": 15.73, "PBE0": 18.18, "ωB97M-V": 18.83, "Hartree–Fock": 22.71, "MP2": 18.25, "CCSD(T)": 18.88, "ZBL": 23.25, "Kr–C": 13.35, "Molière": 15.84}, {"distance_Å": 1.8, "r²SCAN": 6.982, "LDA": 4.946, "PBE0": 7.108, "ωB97M-V": 7.698, "Hartree–Fock": 11.13, "MP2": 6.975, "ZBL": 12.43, "Kr–C": 5.986, "Molière": 6.739}, {"distance_Å": 2.0, "r²SCAN": 1.913, "LDA": -0.356, "PBE0": 1.949, "ωB97M-V": 2.43, "Hartree–Fock": 5.654, "MP2": 1.405, "CCSD(T)": 2.005, "ZBL": 6.912, "Kr–C": 2.72, "Molière": 2.903}, {"distance_Å": 2.2, "r²SCAN": -0.505, "LDA": -2.548, "PBE0": -0.426, "ωB97M-V": 0.106, "Hartree–Fock": 2.637, "MP2": 0.47, "CCSD(T)": 0.075, "ZBL": 3.963, "Kr–C": 1.249, "Molière": 1.263}, {"distance_Å": 2.4, "r²SCAN": -1.506, "LDA": -3.171, "PBE0": -1.407, "ωB97M-V": -0.854, "Hartree–Fock": 1.129, "MP2": -0.466, "CCSD(T)": -0.909, "ZBL": 2.325, "Kr–C": 0.578, "Molière": 0.554}], "closest_approach": {"about": "The turning point of a head-on collision with that energy in the centre-of-mass frame, by interpolating each method's energies.", "values": [{"energy_eV": 1, "distance_Å": {"r²SCAN": 2.058, "LDA": 1.93, "PBE0": 2.062, "ωB97M-V": 2.102, "MP2": 2.068, "CCSD(T)": 2.086, "ZBL": 2.73, "Kr–C": 2.258, "Molière": 2.256}, "formulas'_errors_in_%_of_r²SCAN's_distance": {"ZBL": 32.6, "Kr–C": 9.7, "Molière": 9.6}, "of_the_methods_but_Hartree–Fock": {"spread_in_%_of_r²SCAN's_distance": 8.3, "against_ZBL": "all stop the atoms closer together"}}, {"energy_eV": 3, "distance_Å": {"r²SCAN": 1.943, "LDA": 1.857, "PBE0": 1.945, "ωB97M-V": 1.969, "Hartree–Fock": 2.168, "MP2": 1.907, "CCSD(T)": 1.94, "ZBL": 2.303, "Kr–C": 1.975, "Molière": 1.992}, "formulas'_errors_in_%_of_r²SCAN's_distance": {"ZBL": 18.6, "Kr–C": 1.7, "Molière": 2.6}, "of_the_methods_but_Hartree–Fock": {"spread_in_%_of_r²SCAN's_distance": 5.8, "against_ZBL": "all stop the atoms closer together"}}, {"energy_eV": 10, "distance_Å": {"r²SCAN": 1.728, "LDA": 1.688, "PBE0": 1.731, "ωB97M-V": 1.745, "Hartree–Fock": 1.831, "MP2": 1.732, "CCSD(T)": 1.731, "ZBL": 1.873, "Kr–C": 1.672, "Molière": 1.707}, "formulas'_errors_in_%_of_r²SCAN's_distance": {"ZBL": 8.3, "Kr–C": -3.3, "Molière": -1.2}, "of_the_methods_but_Hartree–Fock": {"spread_in_%_of_r²SCAN's_distance": 3.3, "against_ZBL": "all stop the atoms closer together"}}, {"energy_eV": 30, "distance_Å": {"r²SCAN": 1.479, "LDA": 1.455, "PBE0": 1.479, "ωB97M-V": 1.484, "Hartree–Fock": 1.524, "MP2": 1.477, "CCSD(T)": 1.485, "ZBL": 1.523, "Kr–C": 1.402, "Molière": 1.453}, "formulas'_errors_in_%_of_r²SCAN's_distance": {"ZBL": 3.0, "Kr–C": -5.2, "Molière": -1.8}, "of_the_methods_but_Hartree–Fock": {"spread_in_%_of_r²SCAN's_distance": 2.1, "against_ZBL": "all stop the atoms closer together"}}, {"energy_eV": 100, "distance_Å": {"r²SCAN": 1.177, "LDA": 1.166, "PBE0": 1.176, "ωB97M-V": 1.178, "Hartree–Fock": 1.194, "MP2": 1.176, "CCSD(T)": 1.18, "ZBL": 1.187, "Kr–C": 1.119, "Molière": 1.182}, "formulas'_errors_in_%_of_r²SCAN's_distance": {"ZBL": 0.9, "Kr–C": -4.9, "Molière": 0.4}, "of_the_methods_but_Hartree–Fock": {"spread_in_%_of_r²SCAN's_distance": 1.1, "against_ZBL": "all stop the atoms closer together"}}, {"energy_eV": 300, "distance_Å": {"r²SCAN": 0.903, "LDA": 0.898, "PBE0": 0.902, "ωB97M-V": 0.903, "Hartree–Fock": 0.908, "MP2": 0.902, "CCSD(T)": 0.904, "ZBL": 0.922, "Kr–C": 0.878, "Molière": 0.945}, "formulas'_errors_in_%_of_r²SCAN's_distance": {"ZBL": 2.1, "Kr–C": -2.7, "Molière": 4.7}, "of_the_methods_but_Hartree–Fock": {"spread_in_%_of_r²SCAN's_distance": 0.6, "against_ZBL": "all stop the atoms closer together"}}, {"energy_eV": 1000, "distance_Å": {"r²SCAN": 0.655, "LDA": 0.653, "PBE0": 0.654, "ωB97M-V": 0.655, "Hartree–Fock": 0.656, "MP2": 0.655, "CCSD(T)": 0.655, "ZBL": 0.67, "Kr–C": 0.642, "Molière": 0.7}, "formulas'_errors_in_%_of_r²SCAN's_distance": {"ZBL": 2.4, "Kr–C": -1.9, "Molière": 6.9}, "of_the_methods_but_Hartree–Fock": {"spread_in_%_of_r²SCAN's_distance": 0.3, "against_ZBL": "all stop the atoms closer together"}}, {"energy_eV": 3000, "distance_Å": {"r²SCAN": 0.466, "LDA": 0.4653, "PBE0": 0.4659, "ωB97M-V": 0.466, "Hartree–Fock": 0.4665, "MP2": 0.4662, "CCSD(T)": 0.4663, "ZBL": 0.478, "Kr–C": 0.4606, "Molière": 0.4962}, "formulas'_errors_in_%_of_r²SCAN's_distance": {"ZBL": 2.6, "Kr–C": -1.2, "Molière": 6.5}, "of_the_methods_but_Hartree–Fock": {"spread_in_%_of_r²SCAN's_distance": 0.2, "against_ZBL": "all stop the atoms closer together"}}]}, "momentum_transfer_cross_section": {"about": "The classical scattering integral of 1 − cos θ over the impact area, at that energy in the centre-of-mass frame, by our own quadrature. A calculated curve counts only where it's positive, so the pair's attraction is left out. The nuclear stopping is the energy that the moving atom loses to one at rest, integrated over the impact area, and so is that area times half its loss in a head-on collision. It's for the elements' mean masses, and leaves out electronic stopping.", "values": [{"energy_eV": 100, "area_Å²": {"r²SCAN": 5.07, "LDA": 4.97, "PBE0": 5.06, "ωB97M-V": 5.08, "MP2": 5.06, "CCSD(T)": 5.1, "ZBL": 5.14, "Kr–C": 4.52, "Molière": 4.97}, "formulas'_errors_in_%_of_r²SCAN's_area": {"ZBL": 1.4, "Kr–C": -10.8, "Molière": -1.9}, "nuclear_stopping": {"Ti on Bi": {"energy_in_the_laboratory_eV": 123, "eV_Å²": {"r²SCAN": 189.0, "ZBL": 191.0}}, "Bi on Ti": {"energy_in_the_laboratory_eV": 537, "eV_Å²": {"r²SCAN": 824.0, "ZBL": 836.0}}}}, {"energy_eV": 300, "area_Å²": {"r²SCAN": 3.1, "LDA": 3.07, "PBE0": 3.09, "ωB97M-V": 3.1, "MP2": 3.1, "CCSD(T)": 3.11, "ZBL": 3.16, "Kr–C": 2.86, "Molière": 3.27}, "formulas'_errors_in_%_of_r²SCAN's_area": {"ZBL": 2.1, "Kr–C": -7.7, "Molière": 5.3}, "nuclear_stopping": {"Ti on Bi": {"energy_in_the_laboratory_eV": 369, "eV_Å²": {"r²SCAN": 347.0, "ZBL": 354.0}}, "Bi on Ti": {"energy_in_the_laboratory_eV": 1610, "eV_Å²": {"r²SCAN": 1510.0, "ZBL": 1540.0}}}}, {"energy_eV": 1000, "area_Å²": {"r²SCAN": 1.65, "LDA": 1.65, "PBE0": 1.65, "ωB97M-V": 1.66, "MP2": 1.66, "CCSD(T)": 1.66, "ZBL": 1.73, "Kr–C": 1.59, "Molière": 1.88}, "formulas'_errors_in_%_of_r²SCAN's_area": {"ZBL": 4.7, "Kr–C": -4.0, "Molière": 13.3}, "nuclear_stopping": {"Ti on Bi": {"energy_in_the_laboratory_eV": 1229, "eV_Å²": {"r²SCAN": 617.0, "ZBL": 646.0}}, "Bi on Ti": {"energy_in_the_laboratory_eV": 5366, "eV_Å²": {"r²SCAN": 2690.0, "ZBL": 2820.0}}}}, {"energy_eV": 3000, "area_Å²": {"r²SCAN": 0.877, "LDA": 0.874, "PBE0": 0.877, "ωB97M-V": 0.877, "MP2": 0.878, "CCSD(T)": 0.878, "ZBL": 0.918, "Kr–C": 0.85, "Molière": 1.0}, "formulas'_errors_in_%_of_r²SCAN's_area": {"ZBL": 4.7, "Kr–C": -3.1, "Molière": 14.4}, "nuclear_stopping": {"Ti on Bi": {"energy_in_the_laboratory_eV": 3687, "eV_Å²": {"r²SCAN": 981.0, "ZBL": 1030.0}}, "Bi on Ti": {"energy_in_the_laboratory_eV": 16098, "eV_Å²": {"r²SCAN": 4280.0, "ZBL": 4480.0}}}}]}, "electronic_states": {"about": "In r²SCAN. The screening is the energy as a share of the bare nuclei's repulsion. The spin is the excess of electrons with one spin over those with the other, or 2S. Where S² is well over S(S + 1), the determinant mixes several spin states, and its spin needn't be the true ground state's. Other methods' spins are given where their lowest configuration's differs. A dipole is positive if the second atom's end is. The next configuration's energy is over the lowest's, and is given only where one that was run lies within 1 eV. It has to differ in its numbers of σ, π, δ or φ electrons, or of doubly filled orbitals.", "values": [{"distance_Å": 0.3, "screening": 0.117, "electrons": "37 σ, 44 π, 20 δ, 4 φ", "spin": 1, "S²": 0.75, "highest_filled_level_eV": -2.16, "dipole_D": -2.45, "next_configuration_eV": 0.34, "starts_tried": 8}, {"distance_Å": 0.35, "screening": 0.0911, "electrons": "37 σ, 44 π, 20 δ, 4 φ", "spin": 1, "S²": 0.75, "highest_filled_level_eV": -2.11, "dipole_D": -1.05, "starts_tried": 8}, {"distance_Å": 0.4, "screening": 0.0714, "electrons": "37 σ, 44 π, 20 δ, 4 φ", "spin": 1, "S²": 0.76, "highest_filled_level_eV": -3.78, "dipole_D": 2.38, "starts_tried": 7}, {"distance_Å": 0.45, "screening": 0.0569, "electrons": "37 σ, 44 π, 20 δ, 4 φ", "spin": 1, "S²": 0.76, "highest_filled_level_eV": -4.07, "dipole_D": 0.42, "starts_tried": 9}, {"distance_Å": 0.5, "screening": 0.0462, "electrons": "37 σ, 44 π, 20 δ, 4 φ", "spin": 1, "S²": 0.75, "highest_filled_level_eV": -4.23, "dipole_D": -4.05, "starts_tried": 9}, {"distance_Å": 0.6, "screening": 0.031, "electrons": "38 σ, 43 π, 20 δ, 4 φ", "spin": 1, "S²": 0.76, "highest_filled_level_eV": -3.73, "dipole_D": -3.91, "next_configuration_eV": 0.9, "starts_tried": 11}, {"distance_Å": 0.7, "screening": 0.0209, "electrons": "38 σ, 43 π, 20 δ, 4 φ", "spin": 1, "S²": 0.76, "highest_filled_level_eV": -3.5, "dipole_D": -2.65, "starts_tried": 13}, {"distance_Å": 0.8, "screening": 0.0145, "electrons": "38 σ, 43 π, 20 δ, 4 φ", "spin": 1, "S²": 0.76, "highest_filled_level_eV": -3.73, "dipole_D": -2.03, "next_configuration_eV": 0.82, "starts_tried": 14}, {"distance_Å": 0.9, "screening": 0.0104, "electrons": "38 σ, 44 π, 19 δ, 4 φ", "spin": 1, "S²": 0.75, "highest_filled_level_eV": -4.79, "dipole_D": -3.18, "next_configuration_eV": 0.5, "starts_tried": 14}, {"distance_Å": 1.0, "screening": 0.00761, "electrons": "38 σ, 44 π, 19 δ, 4 φ", "spin": 1, "S²": 0.75, "highest_filled_level_eV": -4.82, "dipole_D": -4.18, "starts_tried": 15}, {"distance_Å": 1.1, "screening": 0.00564, "electrons": "38 σ, 44 π, 19 δ, 4 φ", "spin": 1, "S²": 0.75, "highest_filled_level_eV": -4.06, "dipole_D": -4.91, "next_configuration_eV": 0.9, "starts_tried": 18}, {"distance_Å": 1.2, "screening": 0.00417, "electrons": "39 σ, 44 π, 18 δ, 4 φ", "spin": 3, "S²": 3.79, "highest_filled_level_eV": -4.33, "dipole_D": -1.93, "spin_in_other_methods": {"ωB97M-V": 1}, "next_configuration_eV": 0.37, "starts_tried": 33}, {"distance_Å": 1.3, "screening": 0.00302, "electrons": "39 σ, 44 π, 18 δ, 4 φ", "spin": 3, "S²": 3.79, "highest_filled_level_eV": -4.37, "dipole_D": -2.47, "next_configuration_eV": 0.97, "starts_tried": 32}, {"distance_Å": 1.4, "screening": 0.00218, "electrons": "39 σ, 44 π, 18 δ, 4 φ", "spin": 3, "S²": 3.79, "highest_filled_level_eV": -3.92, "dipole_D": -2.47, "next_configuration_eV": 0.9, "starts_tried": 31}, {"distance_Å": 1.5, "screening": 0.00157, "electrons": "39 σ, 44 π, 18 δ, 4 φ", "spin": 3, "S²": 3.79, "highest_filled_level_eV": -3.36, "dipole_D": -2.14, "next_configuration_eV": 0.18, "starts_tried": 37}, {"distance_Å": 1.6, "screening": 0.0011, "electrons": "40 σ, 44 π, 17 δ, 4 φ", "spin": 3, "S²": 3.78, "highest_filled_level_eV": -3.93, "dipole_D": -1.73, "next_configuration_eV": 0.29, "starts_tried": 36}, {"distance_Å": 1.8, "screening": 0.000478, "electrons": "40 σ, 44 π, 17 δ, 4 φ", "spin": 3, "S²": 3.79, "highest_filled_level_eV": -4.1, "dipole_D": -2.93, "spin_in_other_methods": {"LDA": 1, "MP2": 1}, "next_configuration_eV": 0.64, "starts_tried": 37}, {"distance_Å": 2.0, "screening": 0.000145, "electrons": "40 σ, 44 π, 17 δ, 4 φ", "spin": 3, "S²": 3.82, "highest_filled_level_eV": -4.1, "dipole_D": -3.58, "spin_in_other_methods": {"LDA": 1, "PBE0": 1, "ωB97M-V": 1, "MP2": 1, "CCSD(T)": 1}, "next_configuration_eV": 0.09, "starts_tried": 38}, {"distance_Å": 2.2, "screening": -4.23e-05, "electrons": "40 σ, 44 π, 17 δ, 4 φ", "spin": 1, "S²": 1.25, "highest_filled_level_eV": -4.26, "dipole_D": -4.31, "next_configuration_eV": 0.22, "starts_tried": 34}, {"distance_Å": 2.4, "screening": -0.000137, "electrons": "40 σ, 44 π, 17 δ, 4 φ", "spin": 1, "S²": 1.62, "highest_filled_level_eV": -4.21, "dipole_D": -4.66, "next_configuration_eV": 0.19, "starts_tried": 45}]}, "convergence_with_the_basis": [{"distance_Å": 0.45, "r²SCAN_eV": {"double_zeta": 3373.7, "triple_zeta": 3325.5, "quadruple_zeta": 3321.5}, "triple_over_quadruple_in_%": 0.1}, {"distance_Å": 0.9, "r²SCAN_eV": {"double_zeta": 312.3, "triple_zeta": 303.4, "quadruple_zeta": 302.1}, "triple_over_quadruple_in_%": 0.5}, {"distance_Å": 1.5, "r²SCAN_eV": {"double_zeta": 27.86, "triple_zeta": 27.54, "quadruple_zeta": 27.48}, "triple_over_quadruple_in_%": 0.2}, {"distance_Å": 2.0, "r²SCAN_eV": {"double_zeta": 1.89, "triple_zeta": 1.913, "quadruple_zeta": 1.893}, "triple_over_quadruple_in_%": 1.0}], "against_VASP": {"about": "How close VASP's PAW files can come. These are other runs than those above: r²SCAN without spin and with Fermi smearing of 0.3 eV, for the pair and its atoms, so that both codes treat spin and occupations alike. The values are free energies. VASP had its PBE-made files, a cubic box of 11 Å and the stated cutoff. Its error is against PySCF with all electrons, and includes those of its frozen cores, its overlapping spheres, its cutoff and its box, and that of PySCF's basis. The box's reached 3.5% in tests with Cs, at 3 eV. VASP's error is given as a percentage only where the all-electron repulsion is over 3 eV. A null is a run that didn't converge or finish, as VASP's may not where its spheres overlap far.", "values": [{"distance_Å": 1.0, "all_electrons_eV": 198.3, "VASP_eV": {"Ti and Bi at 400 eV": 18.86, "Ti_pv and Bi_d at 400 eV": 107.8, "Ti_sv_GW and Bi_sv_GW at 900 eV": 227.8}, "error_in_%": {"Ti and Bi at 400 eV": -90.5, "Ti_pv and Bi_d at 400 eV": -45.6, "Ti_sv_GW and Bi_sv_GW at 900 eV": 14.9}}, {"distance_Å": 1.1, "all_electrons_eV": 133.1, "VASP_eV": {"Ti and Bi at 400 eV": 15.63, "Ti_pv and Bi_d at 400 eV": 73.27, "Ti_sv_GW and Bi_sv_GW at 900 eV": 146.4}, "error_in_%": {"Ti and Bi at 400 eV": -88.3, "Ti_pv and Bi_d at 400 eV": -45.0, "Ti_sv_GW and Bi_sv_GW at 900 eV": 9.9}}, {"distance_Å": 1.2, "all_electrons_eV": 89.82, "VASP_eV": {"Ti and Bi at 400 eV": 14.08, "Ti_pv and Bi_d at 400 eV": 52.11, "Ti_sv_GW and Bi_sv_GW at 900 eV": 95.82}, "error_in_%": {"Ti and Bi at 400 eV": -84.3, "Ti_pv and Bi_d at 400 eV": -42.0, "Ti_sv_GW and Bi_sv_GW at 900 eV": 6.7}}, {"distance_Å": 1.3, "all_electrons_eV": 60.26, "VASP_eV": {"Ti and Bi at 400 eV": 12.86, "Ti_pv and Bi_d at 400 eV": 38.31, "Ti_sv_GW and Bi_sv_GW at 900 eV": 63.02}, "error_in_%": {"Ti and Bi at 400 eV": -78.7, "Ti_pv and Bi_d at 400 eV": -36.4, "Ti_sv_GW and Bi_sv_GW at 900 eV": 4.6}}, {"distance_Å": 1.4, "all_electrons_eV": 39.98, "VASP_eV": {"Ti and Bi at 400 eV": 11.37, "Ti_pv and Bi_d at 400 eV": 28.41, "Ti_sv_GW and Bi_sv_GW at 900 eV": 41.12}, "error_in_%": {"Ti and Bi at 400 eV": -71.6, "Ti_pv and Bi_d at 400 eV": -29.0, "Ti_sv_GW and Bi_sv_GW at 900 eV": 2.8}}, {"distance_Å": 1.5, "all_electrons_eV": 26.22, "VASP_eV": {"Ti and Bi at 400 eV": 9.477, "Ti_pv and Bi_d at 400 eV": 20.76, "Ti_sv_GW and Bi_sv_GW at 900 eV": 26.6}, "error_in_%": {"Ti and Bi at 400 eV": -63.9, "Ti_pv and Bi_d at 400 eV": -20.8, "Ti_sv_GW and Bi_sv_GW at 900 eV": 1.5}}, {"distance_Å": 1.6, "all_electrons_eV": 16.84, "VASP_eV": {"Ti and Bi at 400 eV": 7.324, "Ti_pv and Bi_d at 400 eV": 14.64, "Ti_sv_GW and Bi_sv_GW at 900 eV": 16.98}, "error_in_%": {"Ti and Bi at 400 eV": -56.5, "Ti_pv and Bi_d at 400 eV": -13.1, "Ti_sv_GW and Bi_sv_GW at 900 eV": 0.9}}, {"distance_Å": 1.8, "all_electrons_eV": 5.588, "VASP_eV": {"Ti and Bi at 400 eV": 3.01, "Ti_pv and Bi_d at 400 eV": 5.529, "Ti_sv_GW and Bi_sv_GW at 900 eV": 5.668}, "error_in_%": {"Ti and Bi at 400 eV": -46.1, "Ti_pv and Bi_d at 400 eV": -1.1, "Ti_sv_GW and Bi_sv_GW at 900 eV": 1.4}}, {"distance_Å": 2.0, "all_electrons_eV": 0.097, "VASP_eV": {"Ti and Bi at 400 eV": -0.495, "Ti_pv and Bi_d at 400 eV": 0.223, "Ti_sv_GW and Bi_sv_GW at 900 eV": 0.148}}, {"distance_Å": 2.2, "all_electrons_eV": -2.301, "VASP_eV": {"Ti and Bi at 400 eV": -2.446, "Ti_pv and Bi_d at 400 eV": -2.214, "Ti_sv_GW and Bi_sv_GW at 900 eV": -2.263}}]}, "notes_on_the_results": {"doubts": ["CCSD(T) isn't given at 1.8 Å, where its two bases seem to have ended in unlike determinants."]}, "run_times": ["a free atom's levels in PySCF, in r²SCAN and then Hartree–Fock, to choose its frozen core, 2 runs (1 atoms): 5 to 11 s each on 16 vCPUs (AMD EPYC, Intel Xeon).", "all-electron runs of a free atom in PySCF: a search of its configurations in r²SCAN, and then LDA, PBE0, ωB97M-V, Hartree–Fock, MP2 and CCSD(T), 2 runs (1 atoms): 87 to 135 s each on 16 vCPUs (AMD EPYC).", "all-electron runs of the pair at each distance in PySCF: a search of its configurations in r²SCAN, and then LDA, PBE0, ωB97M-V, Hartree–Fock, MP2 and CCSD(T) (2 atoms): 10,386 s on 32 vCPUs (AMD EPYC).", "a search of the pair's configurations, in all-electron Hartree–Fock in PySCF (2 atoms): 6,744 s on 32 vCPUs (AMD EPYC).", "all-electron runs of a free atom in PySCF, from each high-spin filling of its s and d orbitals: r²SCAN, LDA, PBE0, ωB97M-V, Hartree–Fock, MP2 and CCSD(T) (1 atoms): 83 s on 16 vCPUs (Intel Xeon).", "a wider search of the pair's configurations, in all-electron r²SCAN in PySCF (2 atoms): 2,627 s on 32 vCPUs (Intel Xeon).", "all-electron r²SCAN single points without spin in PySCF, of the pair and its atoms (2 atoms): 392 s on 16 vCPUs (AMD EPYC)."]}